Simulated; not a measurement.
{"formula": "Nd(OH)2Cl", "space_group": "P2_1/m", "property": "Seebeck coefficient against doping and temperature", "of": {"carriers": "electrons"}, "method": {"name": "Boltzmann equation at a constant relaxation time, on r²SCAN's bands with spin–orbit coupling", "program": "VASP 6.6.1 and BoltzTraP2 26.3.1", "known_error": "In our only tests with gaps over 1 eV in r²SCAN, on three oxides and TiCoSb, whose gaps reach 2.2 eV, it fell short of all 14 measured coefficients, typically by a third."}, "notes": ["The bands are VASP's, with its own PAW files, since our DFT code can't give spin–orbit coupling with the PAW files that we made to hold 4f in the core. So their gap without the coupling can differ from the ground state's.", "BoltzTraP2 interpolated the bands from 200 k-points that symmetry leaves distinct, and misses further points near the edges by about 1 meV.", "Each mass is that of one parabolic band with as many electrons and the same conductivity or Seebeck coefficient.", "The values without an axis are for grains of all orientations side by side. In so low a symmetry the axes are the conductivity's principal ones, which are found anew at each doping and temperature.", "While one sign of carrier conducts, the coefficient depends on how the relaxation time changes with energy, and not on its length. The second set of values has scattering in proportion to the density of states, which in doped crystals missed measurements by more, nearly always falling short, and sometimes had the wrong sign.", "The highest power factor is sought among the dopings of 10¹⁷ to 10²¹ per cm³ that give the coefficient the carriers' own sign, and leave the Fermi level within 0.5 eV of the gap.", "Doping only moves the Fermi level in the static crystal's bands, which is crude at 10²¹ per cm³. Phonon drag and polarons are left out, and whether the crystal can be so doped or so heated isn't calculated.", "The remaining notes are on the crystal's structure and ground state.", "Nd is calculated as trivalent, with its 4f electrons held in the core, so their moment and levels are left out. Its PAW file is pslibrary's, regenerated with an added f projector that was set by agreement with VASP.", "The gap in r²SCAN is usually too narrow, but the 4f levels that are left out, above all Pr's and Tb's, can really lie inside a wide gap, and make the real one narrower still."], "structure": {"cell": {"a": 6.226, "b": 3.889, "c": 6.863, "beta": 113.37}, "sites": [["Nd", "2e", 0.188, 0.25, 0.3655], ["O", "2e", 0.0754, 0.25, 0.6654], ["O", "2e", 0.6008, 0.25, 0.419], ["H", "2e", 0.202, 0.25, 0.8041], ["H", "2e", 0.6128, 0.25, 0.2831], ["Cl", "2e", 0.747, 0.25, 0.9412]], "relaxed_in": "r²SCAN", "starting_structure": "a measured one from the Crystallography Open Database"}, "values": {"net_doping_per_cm3": [1e+18, 1e+19, 1e+20, 1e+21], "seebeck_coefficient_microvolt_per_K": {"300 K": [-489, -294, -122, -40], "600 K": [-587, -390, -204, -76], "900 K": [-650, -452, -261, -108]}, "seebeck_coefficient_with_scattering_by_density_of_states_microvolt_per_K": {"300 K": [-432, -239, -79, -10], "600 K": [-523, -326, -142, -26], "900 K": [-578, -380, -190, -46]}, "seebeck_coefficient_by_axis_microvolt_per_K": {"best conducting": {"300 K": [-494, -299, -128, -45], "600 K": [-597, -400, -214, -83], "900 K": [-661, -464, -272, -113]}, "second": {"300 K": [-485, -290, -118, -39], "600 K": [-581, -384, -198, -75], "900 K": [-645, -448, -257, -112]}, "third": {"300 K": [-483, -287, -114, -24], "600 K": [-571, -374, -185, -47], "900 K": [-624, -426, -233, -76]}}, "conductivity_over_relaxation_time_1e18_per_ohm_m_s": {"300 K": [0.029, 0.29, 2.8, 21], "600 K": [0.026, 0.26, 2.5, 20], "900 K": [0.024, 0.24, 2.3, 19]}, "conductivity_over_relaxation_time_by_axis_1e18_per_ohm_m_s": {"best conducting": {"300 K": [0.042, 0.42, 4.1, 37], "600 K": [0.041, 0.4, 4.0, 36], "900 K": [0.038, 0.38, 3.8, 34]}, "second": {"300 K": [0.026, 0.26, 2.4, 16], "600 K": [0.022, 0.22, 2.1, 16], "900 K": [0.02, 0.2, 1.9, 15]}, "third": {"300 K": [0.02, 0.19, 1.8, 9.4], "600 K": [0.016, 0.16, 1.5, 8.7], "900 K": [0.013, 0.13, 1.3, 7.9]}}, "fermi_level_above_the_conduction_band_bottom_eV": {"300 K": [-0.08, -0.02, 0.07, 0.29], "600 K": [-0.22, -0.1, 0.04, 0.28], "900 K": [-0.39, -0.21, -0.02, 0.26]}, "conductivity_mass_in_electron_masses": {"300 K": [0.97, 0.97, 1.0, 1.4], "600 K": [1.1, 1.1, 1.1, 1.4], "900 K": [1.2, 1.2, 1.2, 1.5]}, "seebeck_mass_in_electron_masses": {"300 K": [0.96, 0.97, 1.0, 1.3], "600 K": [1.0, 1.0, 1.1, 1.3], "900 K": [1.1, 1.1, 1.1, 1.3]}, "highest_power_factor_over_relaxation_time_1e10_W_per_m_K2_s": {"300 K": 4.1, "600 K": 12, "900 K": 23}, "doping_at_that_power_factor_per_cm3": {"300 K": 9e+19, "600 K": 4e+20, "900 K": 6e+20}, "seebeck_coefficient_at_that_power_factor_microvolt_per_K": {"300 K": -130, "600 K": -118, "900 K": -133}, "gap_of_these_bands_eV": 5.42}, "ground_state": {"method": "r²SCAN", "program": "our DFT code", "energy_above_hull_meV_per_atom": 0, "magnetic_order_without_4f_moments": "none"}, "notes_on_the_results": {"notes": ["The bands have a gap of 5.42 eV, against a gap of 5.45 eV without spin–orbit coupling. The 4f electrons of Nd are held in the core. That leaves out their moments, which would scatter the carriers, and their levels, which may lie in the gap and trap them.", "Within 0.3 eV of their bottom, the conduction bands have minima at Γ (one valley).", "The remaining notes are on the crystal's structure and ground state.", "An estimate puts this formula's other structure higher. It rests on a stored DFT result in VASP's r²SCAN, shifted by a fit to the scale of our DFT code's r²SCAN. Only the shift depends on a structure that a learned potential relaxed."]}, "run_times": {"this_property": ["VASP, r²SCAN single point, 2 runs (12 atoms): 29 s (36 k-points, light settings) and 61 s (120 k-points) on 4 vCPUs (AMD EPYC).", "VASP, r²SCAN single point with band energies (12 atoms, 60 k-points, bands at 152 k-points): 3.5 min on 4 vCPUs (AMD EPYC).", "VASP, r²SCAN+SOC single point with band energies, 3 runs (12 atoms, 60 k-points): from 3.9 min (bands at 12 k-points) to 11 min (bands at 140 k-points) on 16 vCPUs (Intel Xeon), summing to 24 min.", "BoltzTraP2, band interpolation and Boltzmann transport (12 atoms, 10 bands, 200 irreducible k-points): 4 s on 4 vCPUs (AMD EPYC).", "BoltzTraP2, band interpolation and search for valleys (12 atoms, 10 bands, 200 irreducible k-points): 2 s on 4 vCPUs (AMD EPYC).", "Together these used 6.8 vCPU-hours."]}}